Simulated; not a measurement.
{"film": "amorphous In–Ga–Zn oxide (In:Ga:Zn = 2:1:2)", "defect": "one added H", "series": "Added H atoms in amorphous In–Ga–Zn oxide (In:Ga:Zn = 2:1:2), from site to site", "method": "Plane-wave PAW DFT in our DFT code, at the one k-point (¼, ¼, ¼) and at the film's own fixed lattice. r²SCAN found the structures, with the middle of a smooth cutoff at 330 eV in the searches and then at 540 eV. HSE06, DD-PBE0 and HISS are single points at those structures, at 510 eV. DD-PBE0 has 1/ε∞ = 0.265 of exact exchange, by the film's calculated ε∞, and HISS is a double range-separated hybrid. An even number of electrons was relaxed without spin, and then tested for a lower magnetic state in r²SCAN, but in the hybrids only at saddles with a narrow gap. \"HSE06, relaxed\" is no single point, but has each structure converged again in HSE06. At each charge DFT relaxed starting structures about the site, and for a full shell that stayed there a learned potential proposed more. The lowest form at the site was taken, which needn't be the lowest in the cell. Where hops were searched, it then settled, step by step, into any lower minimum that it reaches with its electrons kept, either over less than 0.2 eV or, if that minimum is no hop away, by a way no higher than its lowest hop. Values are for the settled form unless they say otherwise. H was searched throughout one sphere, of radius 3.5 Å about an O, so its forms lie at different places. At +1 it's a hydroxyl. At −1 it was searched as H⁻ on metal, and separately as a hydroxyl beside two electrons that metals trap within 4.2 Å of the H, and a level takes the lower of those in each method unless it says otherwise. That second search mostly began by drawing two metals together as the O between them made way. It had no learned potential, hops or settling, so how fast its form arises is unknown, and charge 0 wasn't started from it. A formation energy has the Fermi level at the conduction edge, counts O from ½O₂ and H from ½H₂ at rest, and has Kumagai and Oba's correction for a charge's images. A level (q/q′) is the Fermi level at which those charges tie. Levels are counted from the same method's conduction edge in the perfect cell, with its atoms at rest, so a negative one is in the gap and a positive one in the band. That edge is at Γ, from a 2×2×2 mesh. Electrons that spread over more than a quarter of the atoms are the band's, and give no value. Atoms' shares and charges, lengths and harmonic wavenumbers are r²SCAN's. A free energy adds the ideal gas and three modes for each atom that comes or goes, and no other change in the film's vibrations or edges. To see whether the glass itself had relaxed, each full shell's form was undone, with any missing O put back in the best of up to 25 holes. A form one hop away wasn't, and may include such a gain. It's the end of one of the lowest few hops, and others may end lower. In, Ga and Zn count as bonded to O within 2.65, 2.35 and 2.5 Å, and to H within 2.45, 2.2 and 2.25. A bond to O is broken or made if it passes that by 0.15 Å on both sides. Coordinates are in Å from the O, the vacant site, the H or the middle of two H.", "film's_making": "The film is modelled by 7 cubic, periodic and stoichiometric cells of 161 atoms, with no surface and no hydrogen of their own. A learned potential cooled each from a melt, at 10 K/ps from 1,900 to 700 K, at no pressure. 1 more of this film's cells was dropped for beginning to crystallise. r²SCAN relaxed the cells to zero pressure, though a cube keeps a shear stress of about 1 GPa, and aged them: it put a vacancy (neutral, and +2) or a proton at each O, or a hydride beside each metal atom, relaxed, undid that and relaxed again, and kept any form that was over 0.04 eV lower with no O–O or metal–metal bond. A wider search can still find lower ones. A sputtered or ALD film isn't made so, and its structure may differ.", "known_errors": "At 34 sites r²SCAN's search was repeated with twice the effort and another seed. Of their 60 forms, 49 kept their energy within 0.05 eV. Seven came out lower, by up to 0.4 eV (about 30% of r²SCAN's gap), and four higher, by up to 0.75. Forms in five compositions were relaxed again in cells eight times as large, in r²SCAN at the lower cutoff and with no new search. Some bare vacancies then gave their electrons to the band, and fell by 0.4 to 1.5 eV (30% of r²SCAN's gap or more), so the small cell can hold forms that a film wouldn't. They were all three neutral ones whose filled level lay within 0.3 eV of the conduction edge, three of 13 from there to 0.7, and seven of nine at +1 within 0.6, but none of 13 deeper forms. With electrons kept at the defect, 39 levels moved by 0.05 eV (root mean square; 4% of that gap), and 81 formation energies by 0.06, but 20 others, in which more than five atoms move over 0.5 Å, by 0.18 (15%). At the same structures, 16 r²SCAN levels differed in VASP by 0.04 eV, and 40 formation energies by 0.07 (root mean squares; 3 and 5% of the gap). From each method's conduction edge, 29 levels lay on average 0.57 eV higher in r²SCAN than in the RPA with G₀W₀'s edge, and 0.40 higher in HSE06 (19 and 14% of G₀W₀'s gap). DD-PBE0's and HISS's differed from the RPA's by 2 and 5% of it (root mean squares), though their gaps are 17% wider. Those tests were made before the hydroxyl was searched at −1. With about twice the starts its energy stayed within 0.05 eV at 17 of 24 sites, fell at six, by up to 0.3 eV (about 25% of r²SCAN's gap), and rose at one, by 0.4. A site then also starts from the whole cell's other minima, which lowered about one in eight, by a median of 0.3 eV and up to 1.2. Others may be missed by as much. In cells eight times as large, 20 forms with two electrons trapped beside one H were relaxed again too. Five of the nine whose filled level lay over r²SCAN's conduction edge or within 0.3 eV of it gave them to the band, but none of 11 deeper ones. With their electrons kept, their levels moved by 0.05 eV (root mean square; 3% of r²SCAN's gap). With the hydroxyl, 13 r²SCAN levels differed in VASP by 0.02 eV (2% of the gap), and 11 lay on average 0.57 eV over the RPA's, HSE06's 0.36 over, DD-PBE0's 0.04 under and HISS's 0.06 over (19, 12, 1 and 2% of G₀W₀'s gap). The correction for images puts its whole charge at the H, which by a model of two point charges lowers its level by about 0.02 eV.", "lab_check": "We found no measured thermodynamic level or formation energy of this defect in an amorphous film, so those and their trends with composition are unchecked. r²SCAN and HSE06 make H a shallow donor in crystalline ZnO, In₂O₃ and β-Ga₂O₃, as H or muonium is observed to be, while DD-PBE0 and HISS put its (+1/−1) level 0.3 eV under β-Ga₂O₃'s conduction edge. In dense amorphous InGaZnO₄ each method makes the lowest H⁺ stabler than the lowest H⁻ up to the conduction edge, in all eight cells, and in HSE06 no neutral atom was stable at any of 58 sites, as measured carriers and muons imply. A hydroxyl beside two trapped electrons, which was searched after that check, is stabler than the cell's lowest H⁺ at the edge in one of them in DD-PBE0 and HISS, and in none in r²SCAN or HSE06. With no bar set, H⁻'s filled level there (at the 50 or so sites where it stood out from the valence band) was on average 27% shallower in HSE06 than a measured state that grows with H but may be OH's, and 3 to 6% deeper in HISS and DD-PBE0. Five of hydrogen's harmonic wavenumbers in crystalline ZnO and In₂O₃ were 5.3% from measured ones in r²SCAN (root mean square, with the stretches' anharmonicity taken out), which just misses our bar of 5%. HSE06's gap of amorphous InGaZnO₄ is 21% under measured ones, and DD-PBE0's and HISS's are 8 to 9% over.", "cell": {"atoms": "In28 Ga14 Zn28 O91", "side_Å": 12.69, "film's_density_g/cm³": 6.03}, "site": "cell 7, site 105, an O that was chosen at random, apart from its cell's others", "cell's_gap_eV": {"r²SCAN": 1.11, "HSE06": 2.23, "DD-PBE0": 3.07, "HISS": 3.14, "HSE06, relaxed": 2.27}, "calculated_static_permittivity_in_the_correction": 13.2, "charges": [{"charge": "+1", "starting_structures": "56, of which 20 went to another place or bonding", "hydrogen_is": "a hydroxyl", "hydrogen": [{"nearest_O_Å": 0.978, "next_O_Å": 1.99, "between_those_O_Å": 2.86, "nearest_O's_metals": "Zn at 1.96 Å (4 O), Zn at 1.96 Å (4 O), Zn at 2.19 Å (5 O)", "Bader_charge_e": 0.6}], "from_the_chosen_site_Å": 3.43, "film's_change": {"furthest_move": "Ga by 1.22 Å", "move_over_0.5_Å": "1 Ga, 2 In, 2 O and 1 Zn", "bonds_broken": "3 In–O, 1 Ga–O and 1 Zn–O", "bonds_made": "3 In–O, 2 Ga–O and 2 Zn–O"}, "atoms_within_3.5_Å_xyz": "H 0.00 0.00 0.00; O 0.94 -0.21 0.18; O -1.34 0.78 -1.24; Zn 1.74 1.52 0.65; Zn 1.24 -2.14 0.30; Zn 1.75 0.31 -1.79; In -1.40 -1.23 -1.87; O -0.51 -2.58 -0.43; O 1.28 2.26 -1.07; O 0.47 -0.81 -2.77; In -0.74 2.84 -0.79; Ga -0.78 1.35 2.71; O -2.11 0.13 2.36; O -1.55 2.54 1.21; O 0.98 1.97 2.36", "H's_wavenumbers_cm⁻¹": [3489, 1083, 736], "formation_energy_eV": {"r²SCAN": -1.0, "HSE06": -0.93, "DD-PBE0": -0.61, "HISS": -0.8, "HSE06, relaxed": -0.89}, "of_which_the_images'_correction_in_r²SCAN_eV": 0.09}, {"charge": "0", "searched_without": "any start from the hydroxyl beside trapped electrons, which with one electron may be a form too, and the lowest", "starting_structures": "2, of which 1 gave electrons to the conduction band", "hydrogen_is": "H on metal", "hydrogen": [{"nearest_O_Å": 2.371, "its_metals": "Zn at 1.74 Å (4 O), Zn at 1.95 Å (4 O)", "Bader_charge_e": -0.21}], "from_the_chosen_site_Å": 2.86, "film's_change": {"furthest_move": "O by 0.29 Å"}, "formation_energy_eV": {"r²SCAN": 1.95, "HSE06": 2.33, "DD-PBE0": 2.36, "HISS": 2.52}}, {"charge": "−1", "searched_as": "H⁻ on metal", "starting_structures": "45, of which 24 went to another place or bonding and 7 gave electrons to the conduction band", "hydrogen_is": "H on metal", "hydrogen": [{"nearest_O_Å": 2.534, "its_metals": "In at 1.81 Å (4 O), Zn at 1.90 Å (4 O)", "Bader_charge_e": -0.41}], "from_the_chosen_site_Å": 3.9, "film's_change": {"furthest_move": "O by 1.34 Å", "move_over_0.5_Å": "4 O, 2 Zn and 1 In", "bonds_broken": "3 In–O and 3 Zn–O", "bonds_made": "1 In–O and 4 Zn–O"}, "atoms_within_3.5_Å_xyz": "H 0.00 0.00 0.00; In 0.04 0.67 1.68; Zn -0.46 1.12 -1.46; O -2.00 -0.35 -1.51; O 1.30 1.75 -1.43; Ga -2.70 0.44 0.06; O -2.09 0.19 1.78; Zn -0.99 -2.00 -1.72; O -1.94 2.13 -0.45; O 0.01 -2.94 -0.45; O 1.86 1.70 1.61; O 1.03 -0.65 3.01", "H's_wavenumbers_cm⁻¹": [1488, 744, 722], "highest_filled_Kohn–Sham_level_with_over_8%_on_H,_where_near_or_over_the_valence_edge_eV": {"HSE06": -1.99, "DD-PBE0": -2.82, "HISS": -2.85, "HSE06, relaxed": -2.05}, "formation_energy_eV": {"r²SCAN": 0.6, "HSE06": 0.4, "DD-PBE0": 0.02, "HISS": -0.02, "HSE06, relaxed": 0.37}, "of_which_the_images'_correction_in_r²SCAN_eV": 0.06}, {"charge": "−1", "searched_as": "a hydroxyl beside two trapped electrons", "starting_structures": "99, of which 46 gave electrons to the conduction band, 20 went to another place or bonding and 2 trapped their charge elsewhere in the film, but the structure given came from a search of the whole cell, whose runs are in that one's record", "hydrogen_is": "a hydroxyl", "hydrogen": [{"nearest_O_Å": 0.965, "next_O_Å": 2.69, "between_those_O_Å": 3.54, "nearest_O's_metals": "Zn at 2.13 Å (5 O), Zn at 2.21 Å (5 O), In at 2.21 Å (6 O)", "Bader_charge_e": 0.56}], "trapped_electrons": {"of_the_highest_filled_level": "In with 3 O has 24% (and gains 0.72 e), Zn with 3 O has 16% (and gains 0.34 e)", "closest_of_those_metals": "In–Zn at 2.71 Å, against 3.42 in the perfect film"}, "from_the_chosen_site_Å": 3.48, "film's_change": {"furthest_move": "O by 4.14 Å", "move_over_0.5_Å": "2 O", "bonds_broken": "2 In–O and 1 Zn–O", "bonds_made": "1 In–O and 2 Zn–O"}, "atoms_within_3.5_Å_xyz": "H 0.00 0.00 0.00; O -0.94 0.19 0.09; In -1.20 1.25 2.01; Zn -1.63 1.80 -1.13; Zn -2.09 -1.26 -1.12; O 2.09 -0.28 -1.67; O 0.16 2.46 -1.25; O -1.35 -2.57 0.05; Ga 1.48 1.51 -2.05; O 0.66 2.18 1.91; Zn 2.76 -1.22 0.16; O 2.36 -0.53 1.89; O 2.61 2.09 -0.23; O -1.10 -1.24 -2.92; O -0.24 -0.20 3.36", "H's_wavenumbers_cm⁻¹": [3764, 808, 541], "trapped_electrons'_Kohn–Sham_level_eV": {"r²SCAN": -0.61, "HSE06": -1.23, "DD-PBE0": -2.0, "HISS": -1.78, "HSE06, relaxed": -1.27}, "formation_energy_eV": {"r²SCAN": 0.3, "HSE06": 0.17, "DD-PBE0": -0.17, "HISS": 0.06, "HSE06, relaxed": 0.13}, "of_which_the_images'_correction_in_r²SCAN_eV": 0.07, "to_add_for_a_free_energy_eV": {"for its H, against 0.05 bar of H₂": {"100 °C": 0.43}}}], "level_(+1/−1)_from_the_conduction_edge_eV": {"r²SCAN": 0.65, "HSE06": 0.55, "DD-PBE0": 0.22, "HISS": 0.39, "HSE06, relaxed": 0.51}, "that_level_with_each_form_at_−1_eV": {"searched as H⁻ on metal": {"r²SCAN": 0.8, "HSE06": 0.66, "DD-PBE0": 0.32, "HISS": 0.39, "HSE06, relaxed": 0.63}, "searched as a hydroxyl beside two trapped electrons": {"r²SCAN": 0.65, "HSE06": 0.55, "DD-PBE0": 0.22, "HISS": 0.43, "HSE06, relaxed": 0.51}}, "stable_charge_at_the_conduction_edge,_before_any_hop": {"r²SCAN": "+1", "HSE06": "+1", "DD-PBE0": "+1", "HISS": "+1", "HSE06, relaxed": "+1"}, "those_methods_agree_on_it": true, "notes": ["At charge +1, the film doesn't go back once the defect is undone, but in r²SCAN stays 0.19 eV over where it began.", "At charge 0, in relaxed HSE06, the electrons lie in the conduction band, so there is no value.", "At charge 0, the program warns of gap_may_close in relaxed HSE06.", "At charge 0, relaxing in HSE06 led to another structure, with a move of 2.1 Å, so that has no value.", "In the first form at −1, it settled outside the places or the bonding that were searched, and the values are for where it went.", "In the first form at −1, the film doesn't go back once the defect is undone, but in r²SCAN stays 0.14 eV over where it began.", "In the second form at −1, the film doesn't go back once the defect is undone, but in r²SCAN stays 1.45 eV over where it began."], "note_on_the_runs": "A run of rough relaxations has up to four, with the time of all and the steps of the longest.", "run_times": ["rough r²SCAN relaxations of a search, in our DFT code, 32 runs (161 to 162 atoms): 48 to 597 s each on 8 vCPUs (AMD EPYC, Intel Xeon).", "relaxations with a learned potential, and not DFT, 2 runs (162 atoms): 7 to 9 s each on one shared H100.", "r²SCAN relaxation and single point, in our DFT code, 7 runs (161 to 162 atoms): 137 to 694 s each on 8 vCPUs (AMD EPYC, Intel Xeon).", "single points in HSE06, DD-PBE0, HISS, with the search for lower states, in our DFT code, 4 runs (161 to 162 atoms): 36 to 126 s each on one H200.", "HSE06 relaxation and single point, in our DFT code, 3 runs (161 to 162 atoms): 19 to 74 s each on one H200.", "r²SCAN force constants by finite differences, in our DFT code, 3 runs (162 atoms): 267 to 999 s each on 8 vCPUs (AMD EPYC, Intel Xeon).", "HSE06 relaxation and single point, in our DFT code, 2 runs (162 atoms): 21 to 28 s each on one H100.", "the molecule H₂ in each method, in our DFT code (2 atoms): 104 s on one H200.", "rough r²SCAN relaxations of a search, in our DFT code, 27 runs (161 to 162 atoms): 148 to 2,985 s each on 4 vCPUs (AMD EPYC, Intel Xeon).", "single points in HSE06, DD-PBE0, HISS, with the search for lower states, in our DFT code (162 atoms): 71 s on one H100.", "rough r²SCAN relaxations of a search, in our DFT code (161 atoms): 15 s on one H100.", "r²SCAN relaxation and single point, in our DFT code (161 atoms): 20 s on one H200.", "single points in r²SCAN, HSE06, DD-PBE0, HISS, with the search for lower states, in our DFT code (161 atoms): 128 s on one H200.", "single points in HSE06, with the search for lower states, in our DFT code (161 atoms): 36 s on one H200."]}